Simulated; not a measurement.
{"formula": "La3Rh4Ga2Si2", "space_group": "Immm", "property": "magnetic ground state among collinear orders", "method": {"name": "r²SCAN", "program": "dft", "known_error": "On metals with no moment on V to Ni or in an f shell in our tests, it told rightly whether a magnet has a net moment or is an antiferromagnet in 4 of 7, gave moments to 7 of 18 that have no magnetic order, and made weak magnets' moments several times too large. Its competing phases and elements may have used one too. Put on one zero, their energies agreed within 0.13 meV per atom in nine of ten, but about one magnetic run in fifty ended in another state."}, "notes": ["The moments are spins alone, and a site's is that within a sphere whose radius is about 0.4 of its atom's shortest bond.", "A label such as La1 counts that element's sites, in the structure's order."], "caution": "Some of these results are doubtful; see the notes after them.", "values": {"magnetic_order": "ferromagnetic", "kind_of_order_is_decided_in_this_method": false, "net_moment_μB_per_formula_unit": 0.33, "magnetisation_T": 0.018, "site_moments_μB": {"La1": 0.06}, "spin_polarisation_at_fermi_level_percent": -10}, "structure": {"cell": {"a": 4.172, "b": 4.135, "c": 25.681}, "sites": [["La", "2a", 0, 0, 0], ["La", "4j", 0.5, 0, 0.3543], ["Rh", "4i", 0, 0, 0.2497], ["Rh", "4j", 0.5, 0, 0.1081], ["Ga", "4i", 0, 0, 0.4493], ["Si", "4j", 0.5, 0, 0.2025]], "relaxed_in": "r²SCAN", "starting_structure": "a calculated one, made by putting other elements into a structure from the Materials Project or the Crystallography Open Database and relaxing it with the learned potential PET-OMat"}, "ground_state": {"method": "r²SCAN", "program": "dft", "energy_above_hull_meV_per_atom": 5}, "notes_on_the_results": {"notes": ["The polarisation is averaged over about 0.1 eV, and is negative since it favours the minority spin.", "The magnetic order is undecided, since no order with opposed spins was tried. The values are for parallel spins. DFT often gives a metal weak moments that the real one lacks, so this one's may not be real.", "This is the lowest state found from two collinear starts. With the two compared states relaxed and with the full k-points, the best other state, which has no moments, lies 4.1 meV per magnetic atom higher. Most of the moment lies outside the spheres of the atoms that count as magnetic, so these energies aren't couplings between those atoms' spins. The atoms that count as magnetic here are 1/3 of the La."]}}